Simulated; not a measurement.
{"formula": "Ba2Au3Si", "space_group": "Pmm2", "property": "Mössbauer parameters", "of": {"nucleus": "197Au"}, "method": {"name": "r²SCAN", "program": "dft", "known_error": "Those of linear gold(I) were 11 to 38% too small, and those of square-planar gold(III) up to 1.9 mm/s off, most of all where the measured one is near zero."}, "notes": ["Spin–orbit coupling is left out, which can move the gradients at and beside Au. In our tests it moved some heavy elements' by next to nothing, and Bi's in Bi₂Se₃ by over half.", "Where the asymmetry is near 1, the signs and Vzz's axis say little.", "The line was fitted to shifts from −1.47 to +2.45 mm/s, so one outside that range may be further off."], "values": {"sites": {"Au1": {"isomer_shift_mm_per_s": null, "quadrupole_splitting_mm_per_s": 3.94, "Vzz_1e21_V_per_m2": 36.9, "asymmetry": 0.22, "Vzz_axis": "along a"}, "Au2": {"isomer_shift_mm_per_s": null, "quadrupole_splitting_mm_per_s": -5.54, "Vzz_1e21_V_per_m2": -49.4, "asymmetry": 0.59, "Vzz_axis": "along b"}, "Au3": {"isomer_shift_mm_per_s": null, "quadrupole_splitting_mm_per_s": -4.78, "Vzz_1e21_V_per_m2": -39.9, "asymmetry": 0.91, "Vzz_axis": "along c (towards a neighbouring Si)"}}}, "structure": {"cell": {"a": 4.552, "b": 4.593, "c": 7.999}, "sites": [["Ba", "1a", 0, 0, 0], ["Ba", "1b", 0, 0.5, 0.4917], ["Au", "1c", 0.5, 0, 0.3318], ["Au", "1c", 0.5, 0, 0.6923], ["Au", "1d", 0.5, 0.5, 0.1201], ["Si", "1d", 0.5, 0.5, 0.8063]], "relaxed_in": "r²SCAN", "starting_structure": "a calculated one from the Alexandria database"}, "ground_state": {"method": "r²SCAN", "program": "dft", "energy_above_hull_meV_per_atom": 46, "magnetic_order": "none"}, "notes_on_the_results": {"notes": ["The parameters are for atoms at rest. Velocities are for the γ ray of 77.3 keV. The splitting has the sign of eQVzz, for the ground level's tabulated quadrupole moment Q of +547 mb (Stone, IAEA, INDC(NDS)-0833, 2021). A site's number counts its element's sites in the structure's order.", "At Au1 the isomer shift comes out as +5.45 mm/s.", "At Au2 the isomer shift comes out as +4.87 mm/s.", "At Au3 the isomer shift comes out as +5.57 mm/s.", "By Löwdin's projections in the DFT code, Au1's d orbitals hold 9.75 electrons, and dxy + dx²−y² − (dxz + dyz)/2 − dz² is +0.01, with z along the axis of Vzz; Au2's d orbitals hold 9.62 electrons, and dxy + dx²−y² − (dxz + dyz)/2 − dz² is +0.11, with z along the axis of Vzz; Au3's d orbitals hold 9.68 electrons, and dxy + dx²−y² − (dxz + dyz)/2 − dz² is +0.06, with z along the axis of Vzz. These counts move charge from anions to cations, so they compare only between sites with like neighbours, and to about 0.03 electron. A positive imbalance makes Vzz more positive, but uneven p orbitals, which aren't counted, often outweigh it.", "The isomer shift is against a source in Pt, from the density at the nucleus by a straight line that is fitted to the measured shifts of 12 sites. It misses those by nearly a fifth of their range, so the shift isn't given as a value.", "The remaining notes are on the crystal's structure and ground state.", "Another structure of this formula, one from Alexandria in space group Fmmm, lies 7 meV per atom below the crystal."]}, "run_times": {"this_property": ["r²SCAN single point with electric field gradients (6 atoms, 2,366 k-points): 4.3 min on 4 vCPUs (Intel Xeon).", "r²SCAN single point with electric field gradients on a coarser k-mesh as a check (6 atoms, 1,176 k-points): 33 s on 4 vCPUs (Intel Xeon).", "r²SCAN single point (6 atoms, 540 k-points): 36 s on 4 vCPUs (AMD EPYC).", "Together these used 22 vCPU-minutes."]}}